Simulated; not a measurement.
{"formula": "CdGaAlS4", "space_group": "I-4", "property": "refractive index and optical absorption", "method": {"name": "r²SCAN by independent particles, moved to HSE06's gap, without excitons, local fields, phonons or spin–orbit coupling", "program": "dft", "known_error": "In our tests on 54 crystals with direct gaps over 1.2 eV, it missed the refractive index measured below the gap by 3% on average, while Abbe numbers were about a quarter too high, and absorption near the edge was often only half the measured."}, "notes": ["The onsets share the error of HSE06's gap. In our tests on 150 semiconductors to which it gave 1 to 4 eV, HSE06 missed the measured gap by 0.3 eV on average, and was up to about 1 eV too narrow in ionic ones.", "The remaining notes are on the crystal's structure and ground state.", "The gap in r²SCAN is typically 20 to 30% too narrow, by our tests."], "values": {"refractive_index_at_long_wavelengths": 2.23, "electronic_permittivity": 4.99, "refractive_index_at_589_nm": 2.32, "refractive_index_at_589_nm_by_polarisation": {"across c": 2.33, "along c": 2.3}, "birefringence_at_long_wavelengths": 0.026, "birefringence_at_589_nm": 0.026, "abbe_number": 19, "onset_of_direct_absorption_at_1_per_μm_eV": 3.79, "onset_above_band_gap_eV": 0.08, "onset_of_direct_absorption_at_10_per_μm_eV": 4.68, "direct_absorption_at_589_nm_per_μm": 0, "efficiency_of_an_ideal_solar_cell_0.5_μm_thick_by_direct_absorption_percent": 0.4}, "structure": {"cell": {"a": 5.598, "c": 10.201}, "sites": [["Cd", "2a", 0, 0, 0], ["Ga", "2c", 0, 0.5, 0.25], ["Al", "2b", 0, 0, 0.5], ["S", "8g", 0.2235, 0.2333, 0.3667]], "relaxed_in": "r²SCAN", "starting_structure": "a calculated one from the Open Quantum Materials Database"}, "ground_state": {"method": "r²SCAN", "program": "dft", "energy_above_hull_meV_per_atom": 2, "magnetic_order": "none"}, "notes_on_the_results": {"notes": ["Every transition is moved up by 0.56 eV, which makes the least direct gap 3.70 eV, as in HSE06. That is also its band gap.", "The transition across r²SCAN's least direct gap, at Γ, is allowed: its Kane energy 2|p|²/m is 3.01 eV, as a mean over polarisations (0.00 across c and 9.0 along c). Another strong transition lies only 0.10 eV higher, and isn't counted.", "Some polarisation reaches 1 per μm at 3.72 eV, and at 3.82 eV all of them do, a spread of 0.10 eV. By axis, it is first reached at 3.82 eV across c and 3.72 eV along c.", "Up to 11 eV, the mean ε₂, smoothed by 0.1 eV, has a peak of 8.8 at 7.2 eV."]}, "run_times": {"this_property": ["HSE06 single point with band energies (7 atoms, 32 k-points, bands at 3 k-points): 8 s on 16 vCPUs (Intel Xeon).", "r²SCAN single point with independent-particle optics (7 atoms, 5×5×5 k-mesh, 61 bands, k·p interpolation between the k-points): 33 s on 4 vCPUs (Intel Xeon).", "r²SCAN single point with independent-particle optics (7 atoms, 5×5×5 k-mesh, 1 k-point for the optics, 15 empty bands): 14 s on 4 vCPUs (Intel Xeon).", "Together these used 5.3 vCPU-minutes."]}}